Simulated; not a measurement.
{"formula": "SrGa2O4", "space_group": "P2_1", "property": "point defect", "of": {"defect": "Ga vacancy", "site": ["Ga", "2a", 0.2942, 0.333, 0.8094]}, "method": {"name": "r²SCAN supercell at one k-point, searched from several starting structures in PBEsol, corrected for its size, and set against HSE06's band edges", "program": "VASP 6.6.1, with our DFT code for the band edges and the permittivity, and pydefect 0.10.1 for the correction"}, "notes": ["The remaining notes are on the crystal's structure and ground state.", "The gap in r²SCAN is typically 20 to 30% too narrow, by our tests."], "caution": "Some of these results are doubtful; see the notes after them.", "structure": {"cell": {"a": 5.316, "b": 8.984, "c": 8.496, "beta": 93.77}, "sites": [["Sr", "2a", 0.1964, 0, 0.0361], ["Sr", "2a", 0.2459, 0.008, 0.49], ["Ga", "2a", 0.1927, 0.6756, 0.3242], ["Ga", "2a", 0.2239, 0.6726, 0.7159], ["Ga", "2a", 0.2694, 0.3449, 0.2024], ["Ga", "2a", 0.2942, 0.333, 0.8094], ["O", "2a", 0.0627, 0.7931, 0.852], ["O", "2a", 0.0894, 0.4841, 0.7298], ["O", "2a", 0.0961, 0.7361, 0.5201], ["O", "2a", 0.1165, 0.1568, 0.7898], ["O", "2a", 0.3419, 0.4925, 0.3469], ["O", "2a", 0.3694, 0.4075, 0.0103], ["O", "2a", 0.3944, 0.8293, 0.2699], ["O", "2a", 0.4293, 0.1685, 0.2643]], "relaxed_in": "r²SCAN", "starting_structure": "a guess, made by putting other elements into another crystal's structure, and relaxing or resizing it with learned potentials"}, "values": {"host_band_gap_eV": 4.81, "stable_charges": [3, 2, 1, 0, -1, -2, -3], "transition_levels": [{"charges": "+3/+2", "above_valence_band_eV": 0.41, "below_conduction_band_eV": 4.4}, {"charges": "+2/+1", "above_valence_band_eV": 1.38, "below_conduction_band_eV": 3.43}, {"charges": "+1/0", "above_valence_band_eV": 1.76, "below_conduction_band_eV": 3.05}, {"charges": "0/-1", "above_valence_band_eV": 1.82, "below_conduction_band_eV": 2.99}, {"charges": "-1/-2", "above_valence_band_eV": 3.02, "below_conduction_band_eV": 1.79}, {"charges": "-2/-3", "above_valence_band_eV": 3.02, "below_conduction_band_eV": 1.79}], "formation_energy_with_fermi_level_at_valence_band_top_eV": {"+3": 1.7, "+2": 2.11, "+1": 3.49, "0": 5.25, "-1": 7.07, "-2": 10.08, "-3": 13.1}, "formation_energy_with_fermi_level_in_mid_gap_eV": 4.66, "growth_for_these_energies": {"favours_the_defect": "most", "chemical_potentials_from_elements_at_0_K_eV": {"Ga": -3.72}, "in_equilibrium_with": ["O₂ gas at 1000 K and 1 bar", "solid Sr₃Ga₄O₉ from the Materials Project"]}, "opposite_growth": {"chemical_potentials_from_elements_at_0_K_eV": {"Ga": 0.0}, "in_equilibrium_with": ["elemental Ga"], "adds_to_formation_energy_eV": 3.72}, "unpaired_electrons": {"+3": 0, "+2": 1, "+1": 0, "0": 1, "-1": 0, "-2": 1, "-3": 0}, "capture_of_a_carrier": {"charge_before": 0, "captures": "electron", "zero_phonon_line_eV": 2.99, "relaxation_energy_eV": 1.11, "mean_phonon_energy_meV": 64, "huang_rhys_factor": 17.3, "classical_barrier_to_nonradiative_capture_eV": 0.8, "emission_peak_if_radiative_eV": 1.88, "emission_width_at_300_K_eV": 0.68}}, "ground_state": {"method": "r²SCAN", "program": "our DFT code", "energy_above_hull_meV_per_atom": 7, "magnetic_order": "none"}, "notes_on_the_results": {"notes": ["Charges from +3 to −3 were calculated, in a supercell of 56 atoms whose images lie 9.7 Å apart. There, at one mean-value k-point, away from Γ, VASP relaxed 56 defect structures with PBEsol, and then, with r²SCAN, the best at each charge that the defect held. A relaxation stops, often at its first step in the second functional, once it is predicted to gain under 4 meV more in the first or 8 meV in the second, and that gain is counted. One that runs out of steps may have up to 50 meV left. The size correction (after Kumagai and Oba) uses a static permittivity of 7.8 to 11.1 by axis. Of three sites it is on the one that is lowest at a charge of −3, by 0.12 and 0.47 eV in PBEsol. Its other charges were started only there, and on another site its levels may differ. Of the four sites that Ga has, only three were calculated.", "Aligned by the mean electrostatic potential, HSE06's valence-band top lies 0.77 eV below r²SCAN's, and its conduction-band bottom 0.34 eV above r²SCAN's, whose gap is 3.70 eV with the supercell's settings. Unless it is said below, a deep level stays put while those edges move, so its depth changes by that edge's shift.", "At a charge of −3, one O atom nearby moves 1.0 Å away from the site, and then has 1 Ga at 1.80 Å and 2 Sr at 2.38 to 2.57 Å, while 2 other O atoms move 0.5 to 0.7 Å away from the site. At a charge of −2, with one unpaired electron and 89% of the atoms' spin on two O, one O atom nearby moves 1.1 Å away from the site, and then has 2 Ga at 1.83 to 2.16 Å and 2 Sr at 2.44 to 2.63 Å, while one other O atom moves 0.9 Å away from the site. At a charge of −1, one O atom nearby moves 1.2 Å, and then has 1 O at 1.49 Å, while 2 other O atoms move 0.9 to 1.1 Å. At a charge of 0, with one unpaired electron and 76% of the atoms' spin on two O, one O atom nearby moves 1.3 Å, and then has 1 O at 1.43 Å, while 2 other O atoms move 0.8 to 1.1 Å. At a charge of +1, one O atom nearby moves 2.4 Å, into the empty site, and then has 2 O at 1.46 to 1.51 Å.", "At a charge of 0 the defect can capture an electron from the conduction-band bottom, which frees 2.99 eV. The atoms then move, by 3.3 amu^½ Å in mass-weighted distance, and give 1.11 eV to phonons, so the emission peaks at 1.88 eV. Of that relaxation, 0.43 eV is the correction for the cell's size, mostly for the ions' polarisation beyond it. The motion and its forces are only those within the cell. By the forces that set off that motion, the phonons' mean energy is 64 meV, and so the Huang–Rhys factor is 17. That makes the band 0.63 eV wide at half its height in the cold, and 0.68 eV at 300 K. The two states' parabolas cross 0.80 eV up, which is the classical barrier to capture without light. Any error in HSE06's gap passes into these energies. Stiff modes rule the phonons' mean energy, so the Huang–Rhys factor is a lower bound. In our tests in GaN, this method's emission peaks were 0.15 to 0.9 eV too low.", "At a charge of +1 and −1 at least one starting structure didn't settle, or rearranged the whole cell, and is left out. At a charge of −1 or above, the vacancy's holes can bond the anions around it in many ways. So further starting structures brought those anions together, or moved one towards the empty site. The most promising new structures, if any, were also relaxed in r²SCAN, and count where it finds them clearly lower. A still lower one isn't ruled out.", "O₂ is taken as no richer than at 1000 K and 1 bar, and all else is at 0 K. With the Fermi level less than 0.44 eV below the conduction-band bottom its energy is below zero, so it would form until it had pushed the Fermi level back.", "The size correction reaches 2.6 eV, so the energy at a charge of −3 is less sure. The level (+3/+2) lies inside r²SCAN's own valence band, and would leave the gap if it moved with that edge to HSE06's. By this method, the last hole at a charge of +3 is bound hardly more deeply, if at all, than one that traps itself in the perfect crystal, which gains 1.02 eV with its self-interaction avoided. So it may belong or pass to the host, and that charge may not be stable. The charges 0 and −2 are stable by 0.03 eV at most, which is within this method's error, so they may not all be stable. Its structure at a charge of +3 and +2 isn't described here, and may differ by bonds that are broken or made. Only the nearest neighbours are listed, so longer bonds may be left out. HSE06 often makes so wide a gap too narrow, by a few tenths of an eV or, in the widest, by over 2 eV, so levels may lie further from one edge or both than is given, and one just inside the true gap may be missed. The edges' error also passes into the formation energies of charged states, and of those with a shallow or localised carrier.", "The remaining notes are on the crystal's structure and ground state.", "The crystal lies 7 meV per atom above another structure of this formula, one from the Materials Project in space group P2_1/c."], "on_the_method": {"known_error": "This sort of defect wasn't checked systematically, but donors' levels deeper than 0.1 eV were 0.4 eV from measured ones on average, and anion vacancies' 0.6 eV; formation energies were 0.5 eV off for Schottky and Frenkel pairs, nearly all in halides, and a like calculation of neutral oxygen vacancies was 0.8 eV off."}}, "run_times": {"this_property": ["Our DFT code, r²SCAN single point (28 atoms, 24 k-points): 35 s on 4 vCPUs (Intel Xeon).", "Our DFT code, HSE06 single point (28 atoms, 16 k-points): 3.2 min on 16 vCPUs (Intel Xeon).", "Our DFT code, r²SCAN single point with band energies (28 atoms, 54 k-points, bands at 4 k-points): 11 s on 16 vCPUs (AMD EPYC).", "Our DFT code, r²SCAN DFPT Γ-point phonons, permittivity and Born charges with their ground state (28 atoms, 24 k-points, further k-points of its own for the field's response): 6.7 min on 16 vCPUs (Intel Xeon).", "pydefect, finite-size charge corrections, 64 runs: 1 to 3 s each on 4 vCPUs, summing to 2.2 min.", "Its runs, timed or not, include those on the perfect crystal, and any on an element, but not those behind its hull of competing phases."]}}